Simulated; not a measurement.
{"series": "Rh(C2H4)2(Cp)* → Rh(cyclo[CCHCHCHCH])(C2H4)2* + H* (Cp is cyclopentadienyl, C5H5), on the clean faces of conductors", "what_changes": "the face", "about": "These values are gathered from the members' own records, and the series may have further members that aren't given here. A pair of members is compared in the methods that have both. The methods disagree on it if two put it in opposite orders, each by more than any stated margin, and it's otherwise too close to tell if one is within that margin. Signs are counted likewise. A percentage is null where the mean size is within the margin. Agreement between methods doesn't show that they're right.", "quantities": [{"quantity": "the reaction's energy, in eV", "methods_and_checks": ["Plane-wave PAW DFT. rev-vdW-DF2 made the structures and vibrations, from starts that learned potentials proposed, and r²SCAN+rVV10, optB88-vdW and RPBE are single points on those structures. optB88-vdW is close kin to rev-vdW-DF2, so their agreement shows little, and RPBE has no dispersion, so it binds large fragments too weakly. A star marks what is adsorbed. Each fragment is alone in its cell on a clean face, where a film that grows is crowded and rough. Energies are electronic, with no zero-point energy unless they say so. Against 9 binding energies of H, O and small molecules on Ru, Rh and Ir, derived from measurements, the mean absolute error was 0.33 eV (29% of the mean size) in rev-vdW-DF2, 0.49 (43%) in r²SCAN+rVV10, 0.33 (29%) in optB88-vdW and 0.29 (25%) in RPBE. In rev-vdW-DF2, all of them were too strong. RPBE's error is mostly that of NH₃ and two alkanes, which it binds too weakly or not at all. In rev-vdW-DF2, 7 differences between them of over 0.2 eV (0.61 on average) were 25% off, and 100% had the right sign. So rev-vdW-DF2 missed our pass mark (0.2 eV and 25%, with differences under 50% off and 85% right in sign). Trends between faces are barely tested. No measured case had a halogen, a precursor or a large ligand, or was on Mo or a compound. In all 26 whole reactions that were checked against tabulated enthalpies (of metal halides, carbonyls and RuO₄), all four methods put the way from the gaseous precursor to the film too far uphill, by a mean 1.6 to 1.9 eV a molecule (47% to 57% of the mean size). Their spread doesn't show this error, and how it's shared among the steps is unknown."], "members": [{"member": "MnP-type RhSi(011)", "note": "Rh(C2H4)2(Cp)* is taken as it lands from the gas, with no full bond from its Rh to the slab. A form with one may be much lower, and may be the one in which it lands on another face. Rh(cyclo[CCHCHCHCH])(C2H4)2* has a ring that lies on the slab, and holds its Rh by only one carbon, so it's well on the way to splitting.", "rev-vdW-DF2": -1.05, "r²SCAN+rVV10": -1.13, "optB88-vdW": -0.95, "RPBE": -0.25}, {"member": "Rh(100)", "note": "Rh(C2H4)2(Cp)* has a ring that lies on the slab, and holds its Rh by only one carbon, so it's well on the way to splitting. Rh(cyclo[CCHCHCHCH])(C2H4)2* has a ring that lies on the slab, and holds its Rh by only one carbon, so it's well on the way to splitting.", "rev-vdW-DF2": -0.63, "r²SCAN+rVV10": -0.61, "optB88-vdW": -0.64, "RPBE": -0.64}, {"member": "Rh(111)", "note": "Rh(C2H4)2(Cp)* is taken as it lands from the gas, with no full bond from its Rh to the slab. A form with one may be much lower, and may be the one in which it lands on another face. Rh(cyclo[CCHCHCHCH])(C2H4)2* has a ring that lies on the slab, and holds its Rh by only one carbon, so it's well on the way to splitting.", "rev-vdW-DF2": -1.73, "r²SCAN+rVV10": -1.95, "optB88-vdW": -1.64, "RPBE": -0.91}, {"member": "Rh(211)", "note": "Rh(C2H4)2(Cp)* has a ring that lies on the slab, and holds its Rh by only one carbon, so it's well on the way to splitting. Rh(cyclo[CCHCHCHCH])(C2H4)2* has a ring that lies on the slab, and holds its Rh by only one carbon, so it's well on the way to splitting.", "rev-vdW-DF2": -1.42, "r²SCAN+rVV10": -1.56, "optB88-vdW": -1.27, "RPBE": -1.43}, {"member": "RhAl(110)", "note": "Rh(C2H4)2(Cp)* is taken as it lands from the gas, with no full bond from its Rh to the slab. A form with one may be much lower, and may be the one in which it lands on another face. Rh(cyclo[CCHCHCHCH])(C2H4)2* has a ring that lies on the slab, and holds its Rh by only one carbon, so it's well on the way to splitting.", "rev-vdW-DF2": -1.04, "r²SCAN+rVV10": -1.25, "optB88-vdW": -0.92, "RPBE": 0.09}], "agreement": {"margin": 0.05, "all methods but RPBE": {"on_each_member's_sign": {"agree": 5, "disagree": 0}, "on_each_pair's_order": {"agree": 9, "disagree": 0, "too_close_to_tell": 1}}, "all methods": {"on_each_member's_sign": {"agree": 4, "disagree": 1}, "on_each_pair's_order": {"agree": 6, "disagree": 4}}, "r²SCAN+rVV10 against rev-vdW-DF2": {"on_each_member's_sign": {"agree": 5, "disagree": 0}, "on_each_pair's_order": {"agree": 9, "disagree": 0, "too_close_to_tell": 1}, "mean_difference": -0.126, "mean_absolute_difference_as_percent_of_the_mean_size": 11.4, "mean_absolute_difference_in_changes_between_members_as_percent_of_their_mean_size": 23.6}, "optB88-vdW against rev-vdW-DF2": {"on_each_member's_sign": {"agree": 5, "disagree": 0}, "on_each_pair's_order": {"agree": 9, "disagree": 0, "too_close_to_tell": 1}, "mean_difference": 0.09, "mean_absolute_difference_as_percent_of_the_mean_size": 8.0, "mean_absolute_difference_in_changes_between_members_as_percent_of_their_mean_size": 13.6}, "RPBE against rev-vdW-DF2": {"on_each_member's_sign": {"agree": 4, "disagree": 1}, "on_each_pair's_order": {"agree": 6, "disagree": 3, "too_close_to_tell": 1}, "mean_difference": 0.546, "mean_absolute_difference_as_percent_of_the_mean_size": 47.2, "mean_absolute_difference_in_changes_between_members_as_percent_of_their_mean_size": 120.5}}}, {"quantity": "the barrier, as the rise from the reactants to the highest of them, the top and the products, in eV", "methods_and_checks": ["Plane-wave PAW DFT. rev-vdW-DF2 made the structures and vibrations, from starts that learned potentials proposed, and r²SCAN+rVV10, optB88-vdW and RPBE are single points on those structures. optB88-vdW is close kin to rev-vdW-DF2, so their agreement shows little, and RPBE has no dispersion, so it binds large fragments too weakly. A star marks what is adsorbed. Each fragment is alone in its cell on a clean face, where a film that grows is crowded and rough. Energies are electronic, with no zero-point energy unless they say so. Against 15 barriers of small molecules on Ru, Rh, Ir and NiAl, derived from measurements (three are those of functionals that match molecular beams, one of them RPBE), the mean absolute error was 0.41 eV (46% of the mean size) in rev-vdW-DF2, 0.50 (55%) in r²SCAN+rVV10, 0.35 (39%) in optB88-vdW and 0.16 (18%) in RPBE. On average rev-vdW-DF2 put the 7 from the gas 0.56 eV (77%) too low, the 5 splittings on the surface 0.29 eV (31%) too low and the 3 recombinations 0.28 eV (22%) too high. In rev-vdW-DF2, 29 differences between them of over 0.2 eV (0.87 on average) were 58% off, and 86% had the right sign. So rev-vdW-DF2 missed our pass mark (0.2 eV and 25%, with differences under 50% off and 85% right in sign). RPBE met it. Trends between faces are barely tested. No measured case had a halogen, a precursor or a large ligand, or was on Mo or a silicide. In all 26 whole reactions that were checked against tabulated enthalpies (of metal halides, carbonyls and RuO₄), all four methods put the way from the gaseous precursor to the film too far uphill, by a mean 1.6 to 1.9 eV a molecule (47% to 57% of the mean size). Their spread doesn't show this error, and how it's shared among the steps is unknown."], "members": [{"member": "MnP-type RhSi(011)", "note": "Rh(C2H4)2(Cp)* is taken as it lands from the gas, with no full bond from its Rh to the slab. A form with one may be much lower, and may be the one in which it lands on another face. Rh(cyclo[CCHCHCHCH])(C2H4)2* has a ring that lies on the slab, and holds its Rh by only one carbon, so it's well on the way to splitting.", "rev-vdW-DF2": 0.64, "r²SCAN+rVV10": 0.63, "optB88-vdW": 0.71, "RPBE": 0.65}, {"member": "Rh(100)", "note": "Rh(C2H4)2(Cp)* has a ring that lies on the slab, and holds its Rh by only one carbon, so it's well on the way to splitting. Rh(cyclo[CCHCHCHCH])(C2H4)2* has a ring that lies on the slab, and holds its Rh by only one carbon, so it's well on the way to splitting. ", "rev-vdW-DF2": 0.44, "r²SCAN+rVV10": 0.38, "optB88-vdW": 0.54, "RPBE": 0.64}, {"member": "Rh(111)", "note": "Rh(C2H4)2(Cp)* is taken as it lands from the gas, with no full bond from its Rh to the slab. A form with one may be much lower, and may be the one in which it lands on another face. Rh(cyclo[CCHCHCHCH])(C2H4)2* has a ring that lies on the slab, and holds its Rh by only one carbon, so it's well on the way to splitting.", "rev-vdW-DF2": 0.59, "r²SCAN+rVV10": 0.61, "optB88-vdW": 0.6, "RPBE": 0.58}, {"member": "Rh(211)", "note": "On the lowest proposed path DFT couldn't converge this step's saddle, so the barrier is only an estimate, which may be too high or too low. Rh(C2H4)2(Cp)* has a ring that lies on the slab, and holds its Rh by only one carbon, so it's well on the way to splitting. Rh(cyclo[CCHCHCHCH])(C2H4)2* has a ring that lies on the slab, and holds its Rh by only one carbon, so it's well on the way to splitting. ", "rev-vdW-DF2": 0.45, "r²SCAN+rVV10": 0.46, "optB88-vdW": 0.55, "RPBE": 0.66}, {"member": "RhAl(110)", "note": "Rh(C2H4)2(Cp)* is taken as it lands from the gas, with no full bond from its Rh to the slab. A form with one may be much lower, and may be the one in which it lands on another face. Rh(cyclo[CCHCHCHCH])(C2H4)2* has a ring that lies on the slab, and holds its Rh by only one carbon, so it's well on the way to splitting.", "rev-vdW-DF2": 0.49, "r²SCAN+rVV10": 0.47, "optB88-vdW": 0.57, "RPBE": 0.8}], "agreement": {"margin": 0.05, "all methods but RPBE": {"on_each_member's_sign": {"agree": 5, "disagree": 0}, "on_each_pair's_order": {"agree": 4, "disagree": 0, "too_close_to_tell": 6}}, "all methods": {"on_each_member's_sign": {"agree": 5, "disagree": 0}, "on_each_pair's_order": {"agree": 0, "disagree": 4, "too_close_to_tell": 6}}, "r²SCAN+rVV10 against rev-vdW-DF2": {"on_each_member's_sign": {"agree": 5, "disagree": 0}, "on_each_pair's_order": {"agree": 6, "disagree": 0, "too_close_to_tell": 4}, "mean_difference": -0.012, "mean_absolute_difference_as_percent_of_the_mean_size": 4.6, "mean_absolute_difference_in_changes_between_members_as_percent_of_their_mean_size": 35.2}, "optB88-vdW against rev-vdW-DF2": {"on_each_member's_sign": {"agree": 5, "disagree": 0}, "on_each_pair's_order": {"agree": 4, "disagree": 0, "too_close_to_tell": 6}, "mean_difference": 0.072, "mean_absolute_difference_as_percent_of_the_mean_size": 13.8, "mean_absolute_difference_in_changes_between_members_as_percent_of_their_mean_size": 38.9}, "RPBE against rev-vdW-DF2": {"on_each_member's_sign": {"agree": 5, "disagree": 0}, "on_each_pair's_order": {"agree": 0, "disagree": 4, "too_close_to_tell": 6}, "mean_difference": 0.144, "mean_absolute_difference_as_percent_of_the_mean_size": 28.4, "mean_absolute_difference_in_changes_between_members_as_percent_of_their_mean_size": 155.6}}}]}